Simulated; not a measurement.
{"formula": "SrVOSe2", "space_group": "C2/m", "property": "lattice thermal conductivity", "of": {"temperature_K": 300}, "method": {"name": "harmonic phonons by finite displacements in r²SCAN", "program": "The DFT code for the forces and phonopy 4.13 for the interpolation, with our own scripts for the force constants and sums"}, "notes": ["The electrons are smeared by 0.15 eV, which weakens any anomaly that comes from the Fermi surface.", "The k-points can move a metal's low modes far: in our tests a denser mesh raised one by half in one metal, and made a large imaginary one real in another.", "r²SCAN can invent an imaginary mode in a magnetic metal: in our test it gave a stable ferromagnet (hcp Co) a large one, in two programs.", "Wavevectors q are in the reciprocal axes of the conventional cell.", "The remaining notes are on the crystal's structure and ground state.", "Without a U, r²SCAN can turn an insulating sulfide or selenide with moments into a metal, as r²SCAN did GaV₄S₈ in our tests, though most such metals had no gap in HSE06 either.", "r²SCAN can give a metal moments that are too large, or that the real one lacks, and can choose the wrong order."], "caution": "Some of these results are doubtful; see the notes after them.", "structure": {"cell": {"a": 11.821, "b": 3.844, "c": 8.598, "beta": 90}, "sites": [["Sr", "4i", 0.2303, 0, 0.6944], ["V", "2a", 0, 0, 0], ["V", "2d", 0, 0.5, 0.5], ["O", "4i", 0.3537, 0, 0.4488], ["Se", "4i", 0.0467, 0, 0.2968], ["Se", "4i", 0.3651, 0, 0.0358]], "relaxed_in": "r²SCAN", "starting_structure": "a calculated one, made by putting other elements into a structure from the Materials Project or the Crystallography Open Database and relaxing it with the learned potential PET-OMat"}, "values": {"conductivity_W_per_m_K": null}, "ground_state": {"method": "r²SCAN", "program": "dft", "energy_above_hull_meV_per_atom": 98, "magnetic_order": "ferromagnetic", "kind_of_order_is_decided_in_this_method": false}, "notes_on_the_results": {"notes": ["No conductivity was calculated, since the Boltzmann equation needs every phonon to be real.", "Harmonic force constants are symmetric, but those from this crystal's frozen waves depart from that by up to 3.2 eV/Å², where under 0.01 is usual. So the waves' forces are unsound, perhaps because the electrons didn't keep one state as the atoms moved, and they don't show whether the crystal would distort. None of the spectrum's numbers counts as a value.", "The imaginary modes weren't calculated again with more k-points, although too few can make one where the bands are steep.", "There are imaginary modes at 5 of the 6 wavevectors that were calculated. The lowest calculated mode is 275i cm⁻¹ at q = (1/2, 1/2, 0). It has 40% of its kinetic energy on V, 39% on Se and 17% on Sr. V moves furthest.", "The remaining notes are on the crystal's structure and ground state.", "The magnetic order is undecided, since the lowest states are too close to rank with confidence."], "on_the_method": {"known_error": "This calculation's forces are unsound, so the errors that the method had in our tests don't apply to it."}}, "run_times": {"this_property": ["r²SCAN single point, 90 runs (spin-polarised): from 25 s (10 atoms, 384 k-points) to 9.9 min (20 atoms, 192 k-points) on 16 vCPUs (AMD EPYC), summing to 4.8 h.", "phonopy, phonon spectrum and thermal properties from given force constants (10 atoms): 2 s on 4 vCPUs (Intel Xeon).", "phonopy, phonon density of states from given force constants (10 atoms): 2 s on 4 vCPUs (Intel Xeon).", "Together these used 77 vCPU-hours."]}}